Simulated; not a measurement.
{"formula": "KSrLaBr6", "space_group": "P-31c", "property": "electric field gradients and quadrupole couplings", "method": {"name": "r²SCAN+rVV10", "program": "dft", "known_error": "In our tests on 74 crystals, 83 quadrupole couplings of various elements lay typically 10% from the measured ones, and within 25% four times in five, though small ones can be far off."}, "notes": ["The gradients are for atoms at rest. Vzz is the tensor's principal value of largest size. A coupling is the size of eQVzz/h, for the isotope's tabulated quadrupole moment Q (Stone, IAEA, INDC(NDS)-0833, 2021).", "The remaining notes are on the crystal's structure and ground state.", "The gap of a halide in r²SCAN+rVV10 is typically 25 to 35% too narrow, by our tests."], "structure": {"cell": {"a": 7.766, "c": 13.324}, "sites": [["K", "2b", 0, 0, 0], ["Sr", "2c", "1/3", "2/3", 0.25], ["La", "2d", "2/3", "1/3", 0.25], ["Br", "12i", 0.009, 0.3644, 0.626]], "relaxed_in": "r²SCAN+rVV10", "starting_structure": "a calculated one from the Alexandria database"}, "values": {"sites": {"K": {"Vzz_1e21_V_per_m2": 0.44, "asymmetry": 0.0, "isotope": "39K", "quadrupole_coupling_size_MHz": 0.642, "highest_NQR_line_MHz": 0.321}, "Sr": {"Vzz_1e21_V_per_m2": 1.27, "asymmetry": 0.0, "isotope": "87Sr", "quadrupole_coupling_size_MHz": 9.39, "highest_NQR_line_MHz": 1.56}, "La": {"Vzz_1e21_V_per_m2": 1.88, "asymmetry": 0.0, "isotope": "139La", "quadrupole_coupling_size_MHz": 9.37, "highest_NQR_line_MHz": 2.01}, "Br": {"Vzz_1e21_V_per_m2": -6.32, "asymmetry": 0.42, "Vzz_axis": "at 84° to its shortest bond (to La)", "isotope": "79Br", "quadrupole_coupling_size_MHz": 47.2, "highest_NQR_line_MHz": 24.3}}}, "ground_state": {"method": "r²SCAN+rVV10", "program": "dft", "energy_above_hull_meV_per_atom": 74, "magnetic_order": "none"}, "notes_on_the_results": {"notes": ["By Löwdin's projections, Br's p orbital along the axis of Vzz holds 1.87 electrons, and the two across it 1.80 each on average. These counts move charge from anions to cations, so they compare only between sites with like neighbours, and to about 0.03 electron. In our tests an imbalance of under 0.2 electron followed the gradient poorly."]}, "run_times": {"this_property": ["r²SCAN+rVV10 single point with electric field gradients (18 atoms, 75 k-points): 8 s on 16 vCPUs (AMD EPYC).", "r²SCAN+rVV10 single point (18 atoms, 75 k-points): 21 s on 16 vCPUs (Intel Xeon).", "Together these used 7.7 vCPU-minutes."]}}